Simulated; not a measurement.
{"formula": "SrHPO3·H2O", "space_group": "P2_1/c", "property": "one free layer's structure and bands, and the energy to peel it off the crystal", "method": {"name": "r²SCAN+rVV10, with HSE06 for the gap that is marked so", "program": "dft", "known_error": "In our tests its exfoliation energies lay within the wide scatter of measurements for three crystals and 35% under the one measurement for a fourth, the gaps of 11 monolayers were on average a fifth narrower than tunnelling spectra give on a substrate (which itself narrows them), and the ionisation energies of three dichalcogenides were within 0.15 eV of the usual values on a substrate, so that with the narrow gaps their affinities came out 0.4 to 0.6 eV too large, while wide-gap BN's ionisation energy was 1.5 eV too small. Those tests were all without HSE06."}, "notes": ["The layers touch through hydrogen atoms and may be held by hydrogen bonds, which hold none of the crystals in our tests.", "The layer's values leave out spin–orbit coupling.", "The shortest contact between the crystal's layers is H–O.", "The layer was relaxed with about 14 Å of vacuum between its images, keeping its symmetry, and wasn't tested for distortions or unstable vibrations. Its cell is converged to about 0.3% by its stress, with any steps made between relaxations in fixed cells.", "The space group and the ground state are the bulk crystal's, as are the sizes of the errors in the later notes, though their warnings about the method hold for the layer too.", "The remaining notes are on the crystal's structure and ground state.", "The gap in r²SCAN+rVV10 is typically 20 to 30% too narrow, by our tests."], "caution": "Some of these results are doubtful; see the notes after them.", "structure": {"free_layer": {"layer_group_in_its_standard_setting": "p2_1/b11", "cell": {"a": 6.821, "b": 8.363, "gamma": 90.0}, "columns": ["element", "x", "y", "height_Å"], "atoms": [["Sr", 0.145, 0.3157, -0.719], ["Sr", 0.355, 0.8157, -0.719], ["Sr", 0.645, 0.1843, 0.719], ["Sr", 0.855, 0.6843, 0.719], ["H", 0.7347, 0.4067, -2.951], ["H", 0.7653, 0.9067, -2.951], ["H", 0.2103, 0.0536, -2.685], ["H", 0.2897, 0.5536, -2.685], ["H", 0.079, 0.6196, -2.449], ["H", 0.421, 0.1196, -2.449], ["H", 0.579, 0.8804, 2.449], ["H", 0.9211, 0.3804, 2.449], ["H", 0.7103, 0.4464, 2.685], ["H", 0.7897, 0.9464, 2.685], ["H", 0.2347, 0.0933, 2.951], ["H", 0.2653, 0.5933, 2.951], ["P", 0.6412, 0.4362, -1.725], ["P", 0.8588, 0.9362, -1.725], ["P", 0.1412, 0.0638, 1.725], ["P", 0.3588, 0.5638, 1.725], ["O", 0.1528, 0.5216, -2.617], ["O", 0.3472, 0.0216, -2.617], ["O", 0.542, 0.5982, -1.802], ["O", 0.958, 0.0982, -1.802], ["O", 0.0037, 0.7983, -1.482], ["O", 0.4963, 0.2983, -1.482], ["O", 0.6997, 0.9302, -0.628], ["O", 0.8003, 0.4302, -0.628], ["O", 0.1997, 0.5698, 0.628], ["O", 0.3003, 0.0698, 0.628], ["O", 0.5037, 0.7017, 1.482], ["O", 0.9963, 0.2017, 1.482], ["O", 0.042, 0.9018, 1.802], ["O", 0.458, 0.4018, 1.802], ["O", 0.6528, 0.9784, 2.617], ["O", 0.8472, 0.4784, 2.617]], "relaxed_in": "r²SCAN+rVV10"}, "bulk_crystal": {"cell": {"a": 7.387, "b": 7.031, "c": 8.178, "beta": 107.97}, "sites": [["Sr", "4e", 0.1284, 0.1464, 0.3414], ["H", "4e", 0.3052, 0.0476, 0.7242], ["H", "4e", 0.4001, 0.7453, 0.5005], ["H", "4e", 0.4942, 0.1233, 0.7022], ["P", "4e", 0.2302, 0.6599, 0.5069], ["O", "4e", 0.0725, 0.6891, 0.9564], ["O", "4e", 0.1818, -0.0017, 0.8716], ["O", "4e", 0.269, 0.5905, 0.6904], ["O", "4e", 0.3546, 0.1319, 0.6522]], "relaxed_in": "r²SCAN+rVV10", "starting_structure": "a measured one from the Crystallography Open Database"}}, "values": {"exfoliation_energy_meV_per_Å2": 28.6, "exfoliation_energy_meV_per_atom": 46, "exfoliation_energy_without_relaxing_the_layer_meV_per_Å2": 41.6, "layer_band_gap_eV": 6.55, "layer_gap_is_direct": true, "layer_valence_top_at": "Γ", "layer_conduction_bottom_at": "Γ", "layer_band_gap_hse06_eV": 7.31, "layer_ionisation_energy_eV": 7.3, "layer_electron_affinity_eV": 0.75, "layer_magnetic_order": "none", "layer_thickness_between_outermost_nuclei_Å": 5.9, "layer_strain_when_freed_percent": {"least": -3.0, "greatest": 2.3}, "layer_spacing_in_the_crystal_Å": 7.03, "shortest_contact_between_layers_Å": 1.71}, "ground_state": {"method": "r²SCAN+rVV10", "program": "dft", "energy_above_hull_meV_per_atom": 28, "magnetic_order": "none"}, "notes_on_the_results": {"notes": ["The layer changes its shape when it's freed, with atoms moving by up to 1.4 Å.", "In the search for a better stacking of the layers, at least one stacking formed or broke a bond as its atoms relaxed, and is counted as it was before that.", "Where the edges lie is less sure than the gap, since other valleys may come close.", "In HSE06, by the DFT code, at the same positions and without spin–orbit coupling, the layer's gap is 7.31 eV, direct or nearly so. The crystal's gap in HSE06 is 7.65 eV.", "The lowest empty level lies so near the vacuum's that it may be a diffuse state, which spreads out from the layer's faces. Its depth, and so the gap and the affinity, can depend much on the functional."]}, "run_times": {"this_property": ["r²SCAN+rVV10 single point, 21 runs (36 atoms): from 7 s (48 k-points) to 14 s (12 k-points, cell with vacuum) on 16 vCPUs (AMD EPYC), summing to 3.6 min.", "r²SCAN+rVV10 relaxation in a fixed cell, 10 runs (36 atoms): from 17 s (12 k-points, cell with vacuum, 6 steps) to 45 s (12 k-points, cell with vacuum, 15 steps) on 16 vCPUs (AMD EPYC), summing to 4.0 min.", "r²SCAN+rVV10 single point with band energies, 2 runs (36 atoms, 12 k-points, cell with vacuum): 13 s (bands at 10 k-points) and 35 s (bands at 54 k-points) on 16 vCPUs (AMD EPYC).", "HSE06 single point (36 atoms, 4 k-points, cell with vacuum): 18 s on 32 vCPUs (AMD EPYC).", "HSE06 single point with band energies (36 atoms, 18 k-points, bands at 1 k-point): 27 s on 16 vCPUs (AMD EPYC).", "Together these used 2.5 vCPU-hours."]}}